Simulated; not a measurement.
{"formula": "SrSiO3", "space_group": "P2_1/c", "property": "point defect", "of": {"defect": "Cl on O's site", "site": ["O", "4e", 0.3979, 0.629, 0.5471]}, "method": {"name": "r²SCAN supercell at one k-point, searched from several starting structures in PBEsol, relaxed in VASP, given its energies by single points in our DFT code, corrected for its size, and set against HSE06's band edges", "program": "VASP 6.6.1 for the supercells' structures, with our DFT code for their energies, our DFT code for the band edges and the permittivity, and pydefect 0.10.1 for the correction", "known_error": "Twenty donors' levels were 0.15 eV from measured ones on average, but the seven deeper than 0.1 eV were 0.4 off and the worst 1.4; formation energies were 0.5 eV off for Schottky and Frenkel pairs, nearly all in halides, and a like calculation of neutral oxygen vacancies was 0.8 eV off. All those tests but the oxygen vacancies' had VASP's energies for the supercells, and not our DFT code's. The cells weren't relaxed again in our DFT code, which would usually change the energies only slightly."}, "notes": ["The remaining notes are on the crystal's structure and ground state.", "The measured crystal that matches it was made under high pressure, and may be only metastable at normal pressure.", "A real form can lie above another if it is made at high pressure or temperature. DFT can also misrank two forms, as r²SCAN puts rutile above anatase, and hcp Co above bcc.", "The gap in r²SCAN is typically 20 to 30% too narrow, by our tests."], "caution": "Some of these results are doubtful; see the notes after them.", "structure": {"cell": {"a": 7.476, "b": 6.079, "c": 13.487, "beta": 117}, "sites": [["Sr", "4e", 0.2151, 0.0994, 0.1256], ["Sr", "4e", 0.2565, 0.5907, 0.3404], ["Si", "4e", 0.1586, 0.0881, 0.4081], ["Si", "4e", 0.4505, 0.6498, 0.1183], ["O", "4e", 0.0122, 0.6163, 0.8529], ["O", "4e", 0.0564, 0.176, 0.8997], ["O", "4e", 0.3072, 0.0898, 0.3441], ["O", "4e", 0.318, 0.0596, 0.5422], ["O", "4e", 0.3979, 0.629, 0.5471], ["O", "4e", 0.4333, 0.6737, 0.2312]], "relaxed_in": "r²SCAN", "starting_structure": "a measured one from the Crystallography Open Database"}, "values": {"host_band_gap_eV": 6.51, "stable_charges": null, "transition_levels": [{"charges": "+1/0", "above_valence_band_eV": null, "below_conduction_band_eV": null}, {"charges": "0/-1", "above_valence_band_eV": null, "below_conduction_band_eV": null}], "formation_energy_with_fermi_level_at_valence_band_top_eV": {"+1": -1.53, "0": null, "-1": 9.08}, "formation_energy_with_fermi_level_in_mid_gap_eV": 1.72, "growth_for_these_energies": {"favours_the_defect": "most", "chemical_potentials_from_elements_at_0_K_eV": {"Cl": -3.09, "O": -4.53}, "in_equilibrium_with": ["elemental Si", "solid SiO₂ from the Materials Project", "solid Sr₂SiO₃Cl₂ from the Materials Project"]}, "unpaired_electrons": {"+1": 0, "0": 1, "-1": 0}}, "ground_state": {"method": "r²SCAN", "program": "our DFT code", "energy_above_hull_meV_per_atom": 26, "magnetic_order": "none"}, "notes_on_the_results": {"notes": ["Charges from +1 to −1 were calculated, in a supercell of 80 atoms whose images lie 9.6 Å apart. There, at one mean-value k-point, away from Γ, VASP relaxed 13 defect structures with PBEsol, and then, with r²SCAN, the best at each charge that the defect held. A relaxation stops, often at its first step in the second functional, once it is predicted to gain under 4 meV more in the first or 8 meV in the second, and that gain is counted. One that runs out of steps may have up to 50 meV left. The size correction (after Kumagai and Oba) uses a static permittivity of 7.5 to 10.2 by axis. Of three sites it is on the one that is lowest at a charge of +1, by 0.08 and 1.66 eV in PBEsol. Its other charges were started only there, and on another site its levels may differ. Of the six sites that O has, only three were calculated.", "Aligned by the mean electrostatic potential, HSE06's valence-band top lies 0.81 eV below r²SCAN's, and its conduction-band bottom 0.22 eV above r²SCAN's, whose gap is 5.48 eV with the supercell's settings. Unless it is said below, a deep level stays put while those edges move, so its depth changes by that edge's shift.", "The formation energies and levels are from single points in our DFT code with r²SCAN, at the same k-point, on the structures that VASP relaxed: the perfect cell's and the defect's at charges of +1, 0 and −1, and also as the trapped electron distorts it. The elements' energies are our DFT code's too, as the chemical potentials are. The structures, the spins, the orbitals that decide which states count and the relaxation that follows a capture are VASP's. So are r²SCAN's own gap and band edges above.", "The charges' crossing (+1/−1) lies 5.31 eV above the valence-band top.", "At a charge of +1, it has 1 Si at 2.08 Å and 3 Sr at 2.80 to 2.94 Å, where O had 1 Si at 1.59 Å and 3 Sr at 2.50 to 2.68 Å, and lies 0.3 Å off the site. At a charge of −1, it has 3 Si at 2.56 to 2.73 Å, 3 Sr at 2.66 to 3.47 Å and 6 O at 2.71 to 2.94 Å, where O had 1 Si at 1.59 Å, 1 Sr at 2.50 Å and 2 O at 2.67 Å, and lies 2.8 Å off the site, and 3 O atoms have moved 0.7 to 0.8 Å off their sites. At a charge of 0 the defect has the localised electron. 34% of its orbital is on one Si, with 25% on one Cl and 27% in all on two O nearby. The Si's 3 bonds to O, of 1.56 to 1.64 Å, lengthen by between 0.03 and 0.09 Å, and its bond to Cl, of 2.08 Å, lengthens by 0.36 Å. The Si moves 0.30 Å relative to those neighbours.", "The following capture's numbers are only for information, and aren't settled, since the energy of one of its two charges isn't. At a charge of 0 the defect can capture a hole from the valence-band top, which frees 5.10 eV. The atoms then move, by 6.8 amu^½ Å in mass-weighted distance, and give 2.74 eV to phonons, so the emission peaks at 2.36 eV. Of that relaxation, 0.42 eV is the correction for the cell's size, mostly for the ions' polarisation beyond it. The motion and its forces are only those within the cell. By the forces that set off that motion, the phonons' mean energy is 48 meV, and so the Huang–Rhys factor is 57. That makes the band 0.85 eV wide at half its height in the cold, and 1.00 eV at 300 K. The two states' parabolas cross 0.51 eV up, which is the classical barrier to capture without light. Any error in HSE06's gap passes into these energies.", "At a charge of 0 the electron is loosely trapped. In our tests such ones came out up to 1.1 eV deeper than in HSE06, so that charge's energy and levels aren't settled.", "These numbers aren't settled, and are only for information. The charges that came out stable are +1, 0 and −1. With the Fermi level at the valence-band top, the formation energy came out at 3.57 eV at a charge of 0. A localised carrier's energy is from an orbital of the distorted cell without it, and moves with its band edge from r²SCAN to HSE06. Counted from the valence-band top, the runs put the level (+1/0) at 5.10 eV and the level (0/−1) at 5.51 eV.", "Cl₂ and O₂ are taken as no richer than at 1000 K and 1 bar, and all else is at 0 K. With the Fermi level less than 1.53 eV above the valence-band top its energy is below zero, so it would form until it had pushed the Fermi level back. The supercell's shape and volume were held, and the strain around this Cl reaches its images, so the formation energies may be too high or too low.", "At a charge of −1 it has moved so far that it is really an interstitial beside a vacancy. Only the nearest neighbours are listed, so longer bonds may be left out. HSE06 often makes so wide a gap too narrow, by a few tenths of an eV or, in the widest, by over 2 eV, so levels may lie further from one edge or both than is given, and one just inside the true gap may be missed. The edges' error also passes into the formation energies of charged states, and of those with a shallow or localised carrier.", "The remaining notes are on the crystal's structure and ground state.", "The crystal lies 26 meV per atom above another structure of this formula, a measured one (COD 2006166) in space group C2/c."]}, "run_times": {"this_property": ["Our DFT code, r²SCAN single point (40 atoms, 18 k-points): 12 s on 4 vCPUs (AMD EPYC 9R45).", "Our DFT code, HSE06 single point with band energies (40 atoms, 12 k-points, bands at 1 k-point): 93 s on 16 vCPUs (Intel Xeon).", "Our DFT code, r²SCAN single point with band energies (40 atoms, 36 k-points, bands at 4 k-points): 27 s on 4 vCPUs (Intel Xeon 6975P-C).", "Our DFT code, r²SCAN DFPT Γ-point phonons, permittivity and Born charges with their ground state (40 atoms, 18 k-points, further k-points of its own for the field's response): 2.2 min on 16 vCPUs (AMD EPYC).", "pydefect, finite-size charge corrections, 18 runs: 2 to 4 s each on 4 vCPUs, summing to 47 s.", "Our DFT code, r²SCAN single point, 5 runs (80 atoms, 1 k-point): from 22 s (charged cell) to 50 s (spin-polarised) on 4 vCPUs (Intel Xeon), summing to 2.9 min.", "Our DFT code, r²SCAN single point with band energies (40 atoms, 36 k-points, bands at 12 k-points): 49 s on 4 vCPUs (Intel Xeon).", "Its runs, timed or not, include those on the perfect crystal, and any on an element, but not those behind its hull of competing phases."]}}